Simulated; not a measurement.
{"formula": "HgIn2Te4", "space_group": "I-4", "property": "an insulator's band gap by Slater's half-occupation idea, a semilocal stand-in for GW", "method": {"name": "the DFT-1/2 method, starting from the crystal as relaxed in r²SCAN+rVV10", "program": "VASP 6.6.1; Quantum ESPRESSO 7.5 for the free atoms' tabulated potentials", "run_in": "PBEsol-1/2", "in_general": "Ferreira, Marques and Teles's method (2008) adds to PBEsol the change in an atom's potential on losing half an electron, cut off to give the widest gap. It is self-consistent, without spin–orbit coupling. Against Tran and Blaha's measured gaps (2017), ours average 0.3 eV too wide for 32 semiconductors (at worst 1.0), and too narrow for five wide-gap oxides (0.5), seven wide-gap halides (1.0), and copper(I) oxide and halides (0.9). Quantum ESPRESSO's atomic code gives that change in the potential, and VASP the levels. Our own scripts trim the change, add it to the PAW data, choose the shells and radii, and find the band edges.", "caveats": ["Its base functional and its rule for d shells were kept here partly because the alternatives overshot measured gaps further, and this crystal may have been among those compared.", "Two orderings of Hg and In have been reported. This is the one in I-4, and the one in I-42m is calculated apart."]}, "values": {"band_gap_in_PBEsol-1/2_in_eV": 1.39, "excess_of_the_least_direct_gap_over_the_band_gap_in_PBEsol-1/2_in_eV": 0}, "structure": {"cell": {"a": 6.284, "c": 12.457}, "sites": [["Hg", "2a", 0, 0, 0], ["In", "2b", 0, 0, 0.5], ["In", "2c", 0, 0.5, 0.25], ["Te", "8g", 0.2221, 0.2732, 0.6383]], "relaxed_in": "r²SCAN+rVV10", "starting_structure": "a measured one from the Crystallography Open Database"}, "notes_on_the_results": {"notes": ["Band gap in PBEsol-1/2, by VASP, on the structure that r²SCAN+rVV10 gave: 1.39 eV, direct, at Γ.", "In plain PBEsol, the valence top's projection on the atoms' orbitals is 83% Te p. Half an electron was taken from Te 5p.", "The radius was scanned on a coarser k-mesh, where plain PBEsol gives a gap of 0.51 eV. With Te 5p's potential cut off at 1.81, 2.12 and 2.47 Å, the gap is 1.16, 1.37 and 1.27 eV, so 2.18 Å was taken, at the peak of a curve through those.", "With the correction, the projection is 83% Te p at the valence top, and 34% In s, 28% Te p, 23% Te s and 14% Hg s at the conduction bottom.", "Band gap in r²SCAN+rVV10 itself, by our DFT code in the ground state: 0.96 eV, direct, at Γ."]}, "run_times": {"this_calculation": ["VASP, PBEsol-1/2 ground state and band-edge search, with the coarser runs that choose the correction (7 atoms, 75 k-points): 2.3 min on 16 vCPUs (AMD EPYC)."]}}